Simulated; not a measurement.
{"formula": "Cs2Ce2S5", "space_group": "Cmce", "property": "refractive index and optical absorption", "method": {"name": "r²SCAN+rVV10 by independent particles, moved to HSE06's gap, without excitons, local fields, phonons or spin–orbit coupling", "program": "dft", "known_error": "In our tests on 54 crystals with direct gaps over 1.2 eV, it missed the refractive index measured below the gap by 3% on average, while Abbe numbers were about a quarter too high, and absorption near the edge was often only half the measured."}, "notes": ["The onsets share the error of HSE06's gap. In our three tests on gaps that end in an empty f level, HSE06 without spin–orbit coupling lay 0 to 1.1 eV above the measured optical gap.", "The remaining notes are on the crystal's structure and ground state.", "r²SCAN leaves the 4f electron of trivalent Ce at the Fermi level, which can make an insulator a metal. A partly filled 4f shell has several states in r²SCAN, and a calculation can end in one that is up to 0.1 eV per atom above the lowest."], "caution": "Some of these results are doubtful; see the notes after them.", "values": {"refractive_index_at_long_wavelengths": 2.8, "electronic_permittivity": 7.83, "refractive_index_at_589_nm": 2.88, "refractive_index_at_589_nm_by_polarisation": {"along a": 2.65, "along b": 3.03, "along c": 3.13}, "birefringence_at_long_wavelengths": 0.578, "birefringence_at_589_nm": 0.483, "abbe_number": null, "onset_of_direct_absorption_at_1_per_μm_eV": 1.46, "onset_above_band_gap_eV": 0.0, "onset_of_direct_absorption_at_10_per_μm_eV": 1.64, "direct_absorption_at_589_nm_per_μm": 33, "efficiency_of_an_ideal_solar_cell_0.5_μm_thick_by_direct_absorption_percent": 32.4}, "structure": {"cell": {"a": 16.695, "b": 7.744, "c": 7.751}, "sites": [["Cs", "8d", 0.2087, 0, 0], ["Ce", "8f", 0, 0.1659, 0.3341], ["S", "4a", 0, 0, 0], ["S", "16g", 0.1028, 0.1436, 0.6435]], "relaxed_in": "r²SCAN+rVV10", "starting_structure": "a calculated one from the Alexandria database"}, "ground_state": {"method": "r²SCAN+rVV10", "program": "dft", "energy_above_hull_meV_per_atom": 24, "magnetic_order": "none"}, "notes_on_the_results": {"notes": ["Every transition is moved up by 0.75 eV, which makes the least direct gap 1.46 eV, as in HSE06. That is also its band gap.", "The transition across r²SCAN+rVV10's least direct gap, at Γ, is weak: its Kane energy 2|p|²/m is 0.16 eV, as a mean over polarisations (0.00 along a, 0.23 along b and 0.24 along c). That is summed over the 2 transitions within about 0.03 eV of the lowest. No transition at that point up to 3.0 eV higher has a mean Kane energy of 1 eV.", "Some polarisation reaches 1 per μm at 1.46 eV, and at 1.73 eV all of them do, a spread of 0.27 eV. By axis, it is first reached at 1.73 eV along a, 1.46 eV along b and 1.46 eV along c.", "Up to 8 eV, the mean ε₂, smoothed by 0.1 eV, has peaks of 8.5 at 1.9 eV, 6.5 at 2.6 eV and 6.5 at 6.0 eV.", "Light of 589 nm lies above the direct gap, so the index there is the real part of a complex one, which we haven't tested and which can change fast with the wavelength. The mean index doesn't rise from 656 nm to 486, where it is 3.54 and 2.62, so it has no Abbe number.", "Sunlight (AM1.5G) offers 30.3 mA/cm² above the band gap of 1.46 eV, of which a film 500 nm thick on a mirror, with no reflection at its front, absorbs 30.2. With only the radiative loss of a perfect absorber with that gap, a film's efficiency would be 32.4%. That is as uncertain as the absorption near the edge.", "The shift exceeds the gap that it corrects, so the strength of the absorption near the edge is uncertain. r²SCAN+rVV10 misplaces the f levels of Ce, so the transitions from or to them are unreliable.", "Spin–orbit coupling, which is left out, narrows the least direct gap by 0.17 eV, and may move the onsets by as much.", "The remaining notes are on the crystal's structure and ground state.", "At its size, the gap in r²SCAN+rVV10 is typically 20 to 40% too narrow, by our tests, and can be under half the real one.", "Its Ce comes out tetravalent, with no moment, which is doubtful in a compound without N, O, F or Cl: in our tests Ce was trivalent in all 30 such compounds that had a gap and a measured structure, though most of their formulas ask for that. So the real crystal, if it exists, may have moments on Ce, and then a narrower gap or none, whatever the method's usual error."]}, "run_times": {"this_property": ["HSE06 single point with band energies (18 atoms, 36 k-points, bands at 3 k-points): 87 s on 32 vCPUs (AMD EPYC).", "r²SCAN+rVV10 single point with independent-particle optics (18 atoms, 90 k-points, 209 bands, k·p interpolation between the k-points): 73 s on 16 vCPUs (AMD EPYC).", "r²SCAN+rVV10 single point with independent-particle optics (18 atoms, 90 k-points, 1 k-point for the optics, 76 empty bands): 23 s on 16 vCPUs (AMD EPYC).", "Together these used 72 vCPU-minutes."]}}